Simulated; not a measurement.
{"formula": "Ba2FeGe2O7", "space_group": "P-42_1m", "property": "altermagnetism and spin splitting", "method": {"name": "r²SCAN+U (U = 2.5 eV on Fe)", "program": "dft", "known_error": "Its classing of a given order agreed with a second analysis for all 137 antiferromagnets in our tests, and r²SCAN overstated the largest splitting by 40% in the one metal that we set against photoemission (Yang et al., arXiv:2405.12575)."}, "notes": ["These values belong to the calculated collinear order, which may well not be the real one, and another order would have others.", "The splittings leave out spin–orbit coupling, and are between each band and the same band of the other spin at its k-point. Bands are paired in order of energy, which understates a splitting where they cross.", "A mean splitting is over a k-mesh with points where symmetry allows no splitting, which in our tests made it typically 5% too low, and can hide most of a small one.", "The remaining notes are on the crystal's structure and ground state.", "In our tests on oxides, the gap in r²SCAN with a U missed measured ones by 0.5 eV on average, and was about as often too wide as too narrow.", "r²SCAN+U can choose the wrong magnetic order, or give one to a crystal that really has none."], "caution": "The crystal's structure or ground state is in some doubt; see the notes after the results.", "structure": {"cell": {"a": 8.515, "c": 5.493}, "sites": [["Ba", "4e", 0.1662, 0.6662, 0.4921], ["Fe", "2a", 0, 0, 0], ["Ge", "4e", 0.3615, 0.8615, 0.035], ["O", "2c", 0, 0.5, 0.842], ["O", "4e", 0.3643, 0.8643, 0.7209], ["O", "8f", 0.0794, 0.1879, 0.8186]], "relaxed_in": "r²SCAN+U (U = 2.5 eV on Fe)", "starting_structure": "a calculated one from the Materials Project"}, "values": {"is_altermagnet": true, "largest_spin_moment_within_a_sphere_μB": 3.36, "wave_type": "g", "mean_splitting_in_the_top_1_eV_of_filled_states_eV": 0.0, "mean_splitting_in_the_bottom_1_eV_of_empty_states_eV": 0.0, "largest_splitting_in_those_filled_states_eV": 0.0, "is_clearly_below_other_sorts_of_order": false, "best_other_order_less_best_altermagnet_meV_per_magnetic_atom": null}, "ground_state": {"method": "r²SCAN+U", "program": "dft", "energy_above_hull_meV_per_atom": 0, "magnetic_order": "antiferromagnetic"}, "notes_on_the_results": {"notes": ["In the calculated order, spins are parallel out to 5.49 Å, and opposed in all of the Fe–Fe pairs at 6.02 Å and in all at 8.15 Å. The real crystal's pattern can be another.", "It is an altermagnet, of g-wave type. No translation or inversion takes one spin's atoms to the other's, but a twofold screw rotation does. So the two spins' bands are split, with a sign that changes across four surfaces through Γ. Of the orders that were searched, the best that isn't an altermagnet came out no higher than it. That compares the best order of each sort on the structure and k-points of the search's rougher runs, and so leaves out what each gains by relaxing. Some planes of its magnetic atoms lie 6.0 Å apart, and with the spins reversed in every other period across those it would be no altermagnet. With no atom moved, that order lies 1.1 meV per Fe higher.", "The remaining notes are on the crystal's structure and ground state.", "The lowest calculated mixture of competing phases rests on the fitted energy of Fe, with which that metal's compounds are usually off by 0.1 eV for each of its atoms, and seldom by over 0.3. Alloys and other metal-rich compounds of Fe are left out in r²SCAN+U, and one of them might lower the mixture."]}, "run_times": {"this_property": ["r²SCAN+U single point (24 atoms, 24 k-points, spin-polarised): 43 s on 4 vCPUs (AMD EPYC).", "r²SCAN+U single point (48 atoms, 12 k-points, spin-polarised): 41 s on 16 vCPUs (AMD EPYC).", "Together these used 14 vCPU-minutes."]}}